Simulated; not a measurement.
{"formula": "IrP3", "space_group": "Im-3", "property": "core-level binding energy in X-ray photoemission", "of": {"line": "Ir 4f7/2"}, "method": {"name": "HSE06 without the valence electrons' spin–orbit coupling, with a core electron taken out of one atom in a supercell of 64 atoms, and the valence electrons relaxed (ΔSCF)", "program": "dft", "known_error": "In our tests without moments, this calculation in HSE06 put 15 measured lines of elements past Ti too low by 0.4 to 2.8 eV, so only differences between one element's crystals should be set against measurements."}, "notes": ["The hole leaves the supercell charged. The DFT code adds 0.16 eV for its periodic images, with the electrons' permittivity of 12.8 that it gives in r²SCAN.", "Counted from the valence band's top, an energy tells as much of that top as of the atom's charge, and a spectrum that is counted from the Fermi level would lie higher.", "The energies are the calculation's own, with no measured line to set their scale. In the supercell, the DFT code's search for a lower state of the electrons was off. Satellites, vibrations and surfaces are left out."], "caution": "The crystal's structure or ground state is in some doubt; see the notes after the results.", "structure": {"cell": {"a": 8.043}, "sites": [["Ir", "8c", 0.25, 0.25, 0.25], ["P", "24g", 0, 0.1392, 0.3542]], "relaxed_in": "r²SCAN", "starting_structure": "a calculated one from the Materials Project"}, "values": {"binding_energy_from_the_valence_band_top_eV": 61.31, "counted_from": "the valence band's top"}, "ground_state": {"method": "r²SCAN", "program": "dft", "energy_above_hull_meV_per_atom": 0, "magnetic_order": "none"}, "notes_on_the_results": {"notes": ["The same calculation in plain r²SCAN gives 62.37 eV. Part of that difference is the core's own, and alike in all of the element's crystals.", "The remaining notes are on the crystal's structure and ground state.", "In r²SCAN, a gap as narrow as this crystal's is often half the real one, or less."]}, "run_times": {"this_property": ["HSE06 single point (16 atoms, 32 k-points): 10 s on 16 vCPUs (AMD EPYC).", "r²SCAN DFPT permittivity and Born charges with their ground state (16 atoms, 5×5×5 k-mesh, 7×7×7 k-mesh for the density and further k-points of its own for the field's response): 41 s on 16 vCPUs (AMD EPYC).", "pydefect, image-charge correction: 1 s on 4 vCPUs (Intel Xeon).", "HSE06 ΔSCF core-level binding energy from a ground state and a spin-polarised core-hole run (64 atoms, 2×2×2 k-mesh): 11 min on 32 vCPUs (AMD EPYC).", "r²SCAN single point (16 atoms, 32 k-points): 6 s on 4 vCPUs (Intel Xeon).", "r²SCAN ΔSCF core-level binding energy from a ground state and a spin-polarised core-hole run (64 atoms, 2×2×2 k-mesh): 35 s on 16 vCPUs (AMD EPYC).", "Together these used 6.5 vCPU-hours."]}}